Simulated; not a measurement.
{"formula": "Mo3Rh5", "space_group": "Cmmm", "property": "electric field gradients and quadrupole couplings", "method": {"name": "r²SCAN", "program": "dft", "known_error": "In our tests on 74 crystals, 83 quadrupole couplings of various elements lay typically 10% from the measured ones, and within 25% four times in five, though small ones can be far off."}, "notes": ["The gradients are for atoms at rest. Vzz is the tensor's principal value of largest size. A coupling is the size of eQVzz/h, for the isotope's tabulated quadrupole moment Q (Stone, IAEA, INDC(NDS)-0833, 2021). A site's number counts its element's sites in the structure's order."], "caution": "Some of these results are doubtful; see the notes after them.", "structure": {"cell": {"a": 7.678, "b": 7.768, "c": 3.833}, "sites": [["Mo", "2a", 0, 0, 0], ["Mo", "4h", 0.251, 0, 0.5], ["Rh", "2b", 0.5, 0, 0], ["Rh", "4e", 0.25, 0.25, 0], ["Rh", "4j", 0, 0.2469, 0.5]], "relaxed_in": "r²SCAN", "starting_structure": "a calculated one from the Alexandria database"}, "values": {"sites": {"Mo1": {"Vzz_1e21_V_per_m2": -1.45, "asymmetry": 0.3, "Vzz_axis": "along c", "isotope": "95Mo", "quadrupole_coupling_size_MHz": 0.769, "highest_NQR_line_MHz": 0.227}, "Mo2": {"Vzz_1e21_V_per_m2": -0.93, "asymmetry": 0.8, "Vzz_axis": "along c", "isotope": "95Mo", "quadrupole_coupling_size_MHz": 0.493, "highest_NQR_line_MHz": 0.135}, "Rh1": {"Vzz_1e21_V_per_m2": -2.37, "asymmetry": 0.4}, "Rh2": {"Vzz_1e21_V_per_m2": -1.48, "asymmetry": 0.26}, "Rh3": {"Vzz_1e21_V_per_m2": -1.15, "asymmetry": 0.17}}}, "ground_state": {"method": "r²SCAN", "program": "dft", "energy_above_hull_meV_per_atom": 71, "magnetic_order": "none"}, "notes_on_the_results": {"notes": ["At Mo1, a coarser mesh of k-points changes the gradient by 5%.", "At Mo2, a coarser mesh of k-points changes the gradient by 7%.", "By Löwdin's projections, Mo1's d orbitals hold 5.23 electrons, and dxy + dx²−y² − (dxz + dyz)/2 − dz² is −0.06, with z along the axis of Vzz; Mo2's d orbitals hold 5.15 electrons, and dxy + dx²−y² − (dxz + dyz)/2 − dz² is −0.06, with z along the axis of Vzz. These counts move charge from anions to cations, so they compare only between sites with like neighbours, and to about 0.03 electron. A positive imbalance makes Vzz more positive, but uneven p orbitals, which aren't counted, often outweigh it.", "At Rh1, Rh2 and Rh3, a coarser mesh of k-points may change the gradient by up to a quarter, or by 0.04 × 10²¹ V/m² where it is small."]}, "run_times": {"this_property": ["r²SCAN single point with electric field gradients, 2 runs (8 atoms): 16 s (1,584 k-points) and 29 s (3,388 k-points) on 16 vCPUs (Intel Xeon).", "r²SCAN single point (8 atoms, 800 k-points): 32 s on 4 vCPUs (Intel Xeon).", "Together these used 14 vCPU-minutes."]}}